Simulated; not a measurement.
{"formula": "InPS4", "space_group": "I-4", "property": "relaxed structure and ground state", "method": {"name": "r²SCAN+D3", "program": "dft", "in_general": "The crystal is relaxed with density functional theory in a plane-wave PAW code, using r²SCAN+D3, with spin. That is r²SCAN, a meta-GGA functional, with the D3(BJ) correction for dispersion forces. DFT starts from a learned potential's guess (PET-MAD or PET-OMat) where that lies near the starting structure, and from the starting structure too where the guess goes far. A few collinear magnetic orders are tried wherever a moment survives, and the relaxation keeps the starting symmetry unless such an order lowers it. All this is at 0 K, for perfectly ordered crystals, without zero-point energy, spin–orbit coupling or a Hubbard U. D3 adds an attraction between pairs of atoms, whose strength goes by their elements and their numbers of neighbours. It is used with Becke–Johnson damping and without its three-body term. D4 has one, but its pair terms differ too, since they depend on charges and have other fitted numbers. In the binding between layers, chains or molecules, that difference outweighed the triples in about half of 38 crystals that we compared. For some elements the pairs' strength can change abruptly with the number of neighbours, which put steps of up to 75 meV per atom in the energies of their measured crystals as we scaled the cells. Such steps turned up with Cr, Mn, Fe, Co, Ni, Ge, Mo, Tc, Ru, Pd, In, Sn, W, Re, Tl and Pb, though seldom with some of them."}, "notes": ["The dispersion term of r²SCAN+D3 can change abruptly with an atom's number of neighbours. As we scaled measured crystals' cells, this put steps of up to 5 meV per atom in the energies of some with In. We didn't check this crystal or its elements' references for such a step. One could make its cell and energy wrong."], "values": {"volume_Å3_per_atom": 24.04, "density_g_per_cm3": 3.15, "formation_energy_eV_per_atom": -0.496, "band_gap_eV": 2.85, "least_direct_gap_eV": 2.93, "magnetic_order": "none"}, "structure": {"cell": {"a": 5.65, "c": 9.037}, "sites": [["In", "2a", 0, 0, 0], ["P", "2c", 0, 0.5, 0.25], ["S", "8g", 0.1941, 0.2612, 0.3693]], "relaxed_in": "r²SCAN+D3", "starting_structure": "a measured one from the Crystallography Open Database", "before_relaxation": {"space_group": "I-4", "cell": {"a": 5.623, "c": 9.058}, "sites": [["In", "2a", 0, 0, 0], ["P", "2c", 0, 0.5, 0.25], ["S", "8g", 0.1943, 0.2611, 0.3698]]}}, "measured": ["Measured at an unlisted temperature: a = 5.623 Å and c = 9.058 Å (Diehl and Carpentier, Acta Crystallographica B 34, 1097, 1978; COD 2106498). The relaxed volume is 0.7% larger. In the measured cell, the relaxed fractional coordinates put every atom within 0.01 Å of its measured place."], "notes_on_the_results": {"notes": ["Relaxed InPS₄: space group I-4, 6 atoms in the primitive cell, 24.04 Å³ per atom, 3.15 g/cm³", "Neighbours: In has 4 S at 2.49 Å [InS₄ tetrahedron, angles 103 to 123°]. P has 4 S at 2.05 Å. S has 1 P at 2.05 Å and 1 In at 2.49 Å (P–S–In 105°).", "Formation energy: −0.496 eV per atom, from fcc In (space group Fm-3m, not its usual form), black P (space group Cmce; measured enthalpies start from red P or else from white P, which lies higher) and orthorhombic S₈ (space group Fddd).", "Magnetism: no moments survive from a start with parallel spins.", "Band gap (r²SCAN+D3): 2.85 eV, indirect, from the zone-boundary point k = (0.5, 0.5, 0) to Γ. The least direct gap is 2.93 eV, at the zone-boundary point k = (0.5, 0.5, 0). Here k is in the reciprocal axes of the conventional cell."]}, "run_times": {"this_calculation": ["r²SCAN+D3 single point, 2 runs (6 atoms): 7 s (4×4×4 k-mesh, spin-polarised) and 7 s (256 k-points) on 4 vCPUs (AMD EPYC).", "r²SCAN+D3 relaxation (6 atoms, 4×4×4 k-mesh, 7 steps): 8 s on 4 vCPUs (AMD EPYC).", "r²SCAN+D3 single point with band energies, 2 runs (6 atoms, 4×4×4 k-mesh): 4 s (bands at 8 k-points) and 8 s (bands at 80 k-points) on 4 vCPUs (AMD EPYC).", "s-dftd3, D3 dispersion energies at several volumes (6 atoms): 1 s on 4 vCPUs (Intel Xeon).", "Together these used 2.3 vCPU-minutes."]}}